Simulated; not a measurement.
{"formula": "B2Cl4", "space_group": "Pbca", "property": "band gap", "method": {"name": "HSE06, without phonons or spin–orbit coupling, but for the values that name the coupling", "program": "dft", "known_error": ""}, "structure": {"cell": {"a": 6.164, "b": 7.501, "c": 11.866}, "sites": [["B", "8c", 0.1145, 0.0582, 0.0161], ["Cl", "8c", 0.2303, 0.0487, 0.1497], ["Cl", "8c", 0.2406, 0.1887, 0.9118]], "relaxed_in": "r²SCAN+rVV10", "starting_structure": "a measured one from the Crystallography Open Database"}, "values": {"band_gap_eV": 4.0, "gap_type": "direct", "valence_top_at": "Γ", "conduction_bottom_at": "Γ", "least_direct_gap_eV": 4.0, "band_gap_with_spin_orbit_eV": 4.0}, "ground_state": {"method": "r²SCAN+rVV10", "program": "dft", "energy_above_hull_meV_per_atom": 107, "band_gap_eV": 3.14, "magnetic_order": "none"}, "notes_on_the_results": {"notes": ["Spin–orbit coupling doesn't change the gap in r²SCAN on this structure, and so is taken not to change HSE06's."]}, "run_times": {"this_property": ["HSE06 single point with band energies (24 atoms, 12 k-points, bands at 6 k-points): 23 s on 16 vCPUs (AMD EPYC).", "r²SCAN single point (24 atoms, 16 k-points): 7 s on 4 vCPUs (AMD EPYC).", "r²SCAN single point (24 atoms, 90 k-points): 9 s on 16 vCPUs (AMD EPYC).", "r²SCAN single point with band energies (24 atoms, 16 k-points, bands at 58 k-points): 12 s on 16 vCPUs (AMD EPYC).", "r²SCAN single point with band energies (24 atoms, 16 k-points, bands at 4 k-points): 10 s on 4 vCPUs (AMD EPYC).", "r²SCAN+SOC single point with band energies (24 atoms, 16 k-points, with a search for the band edges over many further k-points): 16 s on 16 vCPUs (AMD EPYC).", "Together these used 17 vCPU-minutes.", "Of these, the runs added for a study of the band edges with spin–orbit coupling (methods run: r²SCAN, r²SCAN+SOC) used 11 vCPU-minutes.", "A calculation may also rest on runs that weren't added for it."]}}